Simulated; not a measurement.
{"material": "amorphous SiO₂/largely crystalline HfO₂ with an oxide layer of 50% In and 50% Ti", "family": "dipole layers between amorphous silica and largely crystalline hafnia", "design": {"dopant": "In", "codopant": "Ti", "share": 50}, "added_cations_1e14_per_cm2": {"In": 3.63, "Ti": 3.63}, "method": "Learned potentials made this structure. NEP89 quenched the two films, and PET-MAD relaxed them, and then, with every mass set to 25 u, melted the middle of the stack at 5000 K, held it at 3200 K for 4.5 ps, cooled it to 1400 K in 9 ps and then to 100 K, and relaxed it. r²SCAN at 500 eV (PAW, Γ point, dipole correction) then relaxed it for up to 12 steps, towards 0.12 eV/Å. Atoms tagged 0 stayed where the potentials put them, and those tagged 2 moved as one body. The undoped stacks' and crystalline oxides' values were calculated beforehand in the DFT code, with the same PAW files. A threshold shift is the vacuum step of a blank, which is the same stack with a layer of HfO₂, less this stack's.", "check_against_measurements": "This method missed its check: for six elements, differences between mean shifts were 0.32 V off, where 0.25 was allowed and predicting no change gives 0.44. That supports a large change's direction, and not its size. The other quantities are unchecked. No measured shift was compared for In. Measured with Ti alone, in other stacks: about +0.25 V for 1 nm of its oxide (Maeng et al., Applied Physics Letters 96, 082905, 2010).", "limits": "There is no silicon channel, gate metal or fixed charge, and the layer was put at the interface by hand. The potentials have no explicit long-range electrostatics. PET-MAD's energies favour large dipoles more than r²SCAN's do, so it probably exaggerates differences between layers. The slab's free faces can set its gap. The melt's height is fixed by an assumed volume for each oxide, which the added thickness mostly repeats.", "note": "This is one small glass. Its step scatters from glass to glass by 0.6 to 1.2 V, depending on the layer, so only the mean of many is a prediction. A state's shares are as the DFT code divides it among the atoms, and another division would give other shares.", "zero_of_the_shifts": "The blank only adds HfO₂ to HfO₂, which should shift nothing, yet its vacuum step lies 0.26 ± 0.05 V from that of the stack with no layer, for an unknown cause. So the zero of these shifts is unsure by about that much, and those from the blank were mostly more negative than the measured ones. This layer's mean shift is negative from the blank and positive from the stack with no layer, so the calculation doesn't show which way it moves a threshold.", "threshold_shift_of_all_cells_V": {"mean": -0.048, "standard_error": 0.059, "cells": 126, "mean_from_the_stack_with_no_layer": 0.223}, "r2SCAN": {"vacuum_step_hafnia_less_silica_eV": -0.899, "slab_gap_eV": 3.086, "highest_filled_state_shares": {"Si": 0.02, "O": 0.96, "Hf": 0.0, "Ti": 0.0, "In": 0.02}, "lowest_empty_state_shares": {"Si": 0.0, "O": 0.2, "Hf": 0.04, "Ti": 0.75, "In": 0.0}, "threshold_shift_V": 0.503, "largest_force_left_eV_per_angstrom": 0.082, "dopants": {"In": {"effective_coordination_number": 4.89, "oxygen_bond_angstrom": 2.137, "share_of_its_oxygens_on_Si": 0.67, "share_of_its_oxygens_on_Hf": 0.61}, "Ti": {"effective_coordination_number": 4.75, "oxygen_bond_angstrom": 1.893, "share_of_its_oxygens_on_Si": 0.2, "share_of_its_oxygens_on_Hf": 0.85}}, "Si_O_Si_bridges": 39, "oxygens_on_one_Si": 18, "O_O_bonds": 0}, "structure_from_the_learned_potentials": {"cell_angstrom": [10.5, 10.5, 30.0], "elements": "Si O O Si Si Si Si O O Si Si O Si O O O O O O Si O O Si O O O O Si O Si O Si O O O O O O Si O O O Si O Si O Si Si O Si O Si Si O O Si O O O O O O O Si O Si O O O O O O O O O O Hf O O O O O O Hf Hf O Hf Hf Hf Hf O Hf O O Hf Hf Hf O O O O O O Hf Hf O O O O O O O Hf O O Hf O O O O O Hf O Hf O O O O O O O Hf O Hf O Hf Hf O O O Hf O Hf Hf Ti In In Ti O In In Ti O O O O O O O Ti O O O O O O", "tags": "1110011111001010100011011001101010001010101110000111001010011011011101011112112112111111121112112111212211211121221112212111221212211211211122111111111111111111111111", "positions_angstrom": [[5.21, 0.702, 16.388], [4.764, 4.266, 10.882], [6.805, 0.713, 15.912], [3.596, 3.694, 6.651], [5.059, 10.08, 8.471], [7.287, 7.609, 11.101], [2.23, 8.2, 12.89], [8.825, 1.204, 11.406], [0.86, 1.891, 11.942], [9.574, 7.23, 16.091], [6.963, 6.134, 8.238], [6.933, 4.547, 8.529], [9.184, 10.142, 11.088], [4.485, 0.013, 5.26], [5.957, 4.938, 13.062], [4.47, 0.942, 7.774], [0.627, 7.496, 16.501], [0.477, 1.61, 7.918], [4.698, 9.013, 7.323], [1.615, 8.083, 7.11], [2.494, 8.91, 11.457], [10.299, 5.842, 9.396], [4.222, 6.594, 6.604], [9.931, 3.725, 10.939], [7.318, 3.71, 10.937], [10.227, 4.294, 7.26], [6.672, 10.283, 8.637], [3.75, 9.966, 11.445], [4.765, 9.47, 12.625], [5.058, 1.201, 6.257], [2.021, 9.228, 14.088], [3.952, 9.093, 5.859], [9.978, 10.269, 9.697], [4.401, 7.62, 5.323], [2.312, 8.982, 5.9], [0.42, 6.954, 7.037], [3.227, 0.797, 12.167], [8.428, 6.353, 7.536], [4.297, 3.23, 9.7], [5.656, 6.439, 7.346], [7.878, 9.127, 10.983], [4.059, 3.789, 8.198], [2.46, 2.168, 11.866], [3.057, 2.456, 10.379], [7.07, 3.193, 9.405], [4.502, 2.638, 5.807], [7.608, 0.792, 7.738], [0.862, 3.185, 7.735], [8.03, 2.126, 8.61], [4.992, 7.915, 12.982], [0.166, 10.152, 16.299], [0.567, 4.663, 10.234], [9.959, 5.845, 7.776], [2.048, 3.235, 6.635], [8.165, 6.895, 12.339], [10.395, 0.1, 8.171], [7.129, 6.971, 9.628], [1.39, 3.783, 9.162], [3.802, 5.15, 6.002], [4.38, 9.93, 9.947], [4.468, 9.816, 15.961], [8.996, 0.065, 7.309], [9.368, 6.173, 14.83], [5.981, 3.817, 11.918], [0.916, 9.347, 7.91], [9.804, 2.407, 11.896], [5.669, 2.362, 9.526], [5.774, 7.725, 14.385], [6.688, 1.162, 6.422], [1.737, 5.158, 11.242], [2.917, 7.122, 7.518], [2.628, 4.996, 15.02], [6.526, 3.521, 17.482], [8.82, 8.514, 15.417], [6.625, 5.686, 18.959], [6.827, 0.28, 24.74], [2.55, 5.976, 16.843], [6.657, 9.042, 17.499], [8.757, 6.056, 23.1], [1.439, 3.668, 20.191], [1.001, 4.821, 17.449], [10.021, 4.016, 22.358], [7.736, 4.111, 15.2], [8.486, 10.018, 17.033], [9.726, 4.004, 14.762], [4.949, 0.817, 18.029], [2.876, 1.375, 18.954], [5.378, 6.746, 20.162], [0.286, 2.348, 21.374], [5.355, 5.856, 23.609], [9.228, 7.599, 20.966], [5.692, 2.328, 21.792], [2.442, 10.008, 18.125], [3.667, 9.448, 23.568], [5.965, 9.871, 19.38], [10.389, 5.926, 21.793], [7.694, 7.634, 22.393], [10.259, 5.591, 19.773], [2.044, 7.097, 18.585], [8.986, 4.043, 17.816], [6.739, 4.858, 24.583], [2.789, 3.278, 13.044], [0.459, 7.557, 22.863], [5.587, 9.899, 23.549], [2.823, 8.683, 19.58], [6.555, 8.404, 20.673], [7.501, 2.723, 22.65], [6.3, 6.12, 21.85], [1.071, 7.078, 13.017], [3.996, 10.329, 20.401], [2.079, 2.519, 22.484], [3.682, 7.658, 21.214], [2.831, 0.591, 22.312], [6.153, 7.927, 23.72], [3.393, 3.006, 17.786], [10.486, 7.397, 18.803], [4.129, 5.144, 20.117], [6.472, 0.312, 21.932], [4.713, 4.143, 22.586], [6.42, 2.857, 19.949], [3.6, 6.588, 24.111], [2.978, 4.11, 21.511], [4.777, 2.049, 15.524], [5.274, 7.875, 16.541], [8.636, 9.314, 23.011], [9.98, 0.848, 22.455], [9.455, 2.658, 19.902], [8.992, 2.443, 24.689], [4.709, 8.172, 18.721], [1.928, 5.682, 22.077], [4.547, 1.334, 23.136], [7.929, 2.394, 18.634], [9.052, 1.501, 17.017], [8.269, 0.972, 23.57], [6.663, 6.359, 16.244], [10.296, 9.264, 21.831], [8.393, 4.099, 23.784], [9.457, 9.017, 18.38], [1.611, 0.883, 20.588], [3.979, 2.514, 20.41], [2.55, 7.715, 22.867], [1.546, 9.646, 22.616], [4.887, 3.895, 18.679], [2.164, 9.511, 16.036], [0.441, 1.428, 16.65], [7.145, 6.032, 14.2], [2.888, 2.907, 15.25], [0.203, 3.984, 18.765], [0.988, 2.048, 18.247], [9.684, 7.906, 13.308], [6.662, 2.418, 14.555], [2.02, 5.194, 13.062], [8.97, 6.577, 17.444], [7.606, 0.417, 18.91], [5.876, 2.396, 12.701], [0.619, 2.882, 15.513], [5.796, 7.408, 11.69], [2.265, 1.029, 15.951], [3.278, 7.72, 16.163], [7.475, 5.192, 17.438], [4.362, 5.588, 17.47], [10.082, 9.563, 12.293], [0.933, 8.573, 20.256], [3.526, 7.158, 13.081], [9.135, 2.743, 13.36], [0.417, 4.669, 13.37]]}, "structure_after_r2SCAN": {"cell_angstrom": [10.5, 10.5, 30.0], "elements": "Si O O Si Si Si Si O O Si Si O Si O O O O O O Si O O Si O O O O Si O Si O Si O O O O O O Si O O O Si O Si O Si Si O Si O Si Si O O Si O O O O O O O Si O Si O O O O O O O O O O Hf O O O O O O Hf Hf O Hf Hf Hf Hf O Hf O O Hf Hf Hf O O O O O O Hf Hf O O O O O O O Hf O O Hf O O O O O Hf O Hf O O O O O O O Hf O Hf O Hf Hf O O O Hf O Hf Hf Ti In In Ti O In In Ti O O O O O O O Ti O O O O O O", "tags": "1110011111001010100011011001101010001010101110000111001010011011011101011112112112111111121112112111212211211121221112212111221212211211211122111111111111111111111111", "positions_angstrom": [[5.486, 0.646, 16.175], [4.758, 4.246, 10.866], [7.081, 0.642, 15.702], [3.596, 3.694, 6.651], [5.059, 10.08, 8.471], [7.371, 7.649, 11.045], [2.319, 8.105, 12.783], [8.843, 1.273, 11.418], [0.887, 1.904, 11.92], [9.802, 7.181, 15.972], [6.963, 6.134, 8.238], [6.933, 4.547, 8.529], [9.209, 10.214, 11.096], [4.485, 0.013, 5.26], [6.006, 4.905, 13.027], [4.47, 0.942, 7.774], [0.852, 7.44, 16.38], [0.477, 1.61, 7.918], [4.698, 9.013, 7.323], [1.615, 8.083, 7.11], [2.546, 8.813, 11.348], [10.307, 5.842, 9.392], [4.222, 6.594, 6.604], [9.954, 3.78, 11.003], [7.344, 3.739, 10.907], [10.227, 4.294, 7.26], [6.672, 10.283, 8.637], [3.76, 9.911, 11.409], [4.781, 9.411, 12.576], [5.058, 1.201, 6.257], [2.162, 9.171, 13.953], [3.952, 9.093, 5.859], [10.002, 10.316, 9.706], [4.401, 7.62, 5.323], [2.312, 8.982, 5.9], [0.42, 6.954, 7.037], [3.202, 0.725, 12.119], [8.428, 6.353, 7.536], [4.305, 3.21, 9.683], [5.656, 6.439, 7.346], [7.921, 9.181, 10.971], [4.059, 3.789, 8.198], [2.488, 2.119, 11.808], [3.071, 2.392, 10.314], [7.077, 3.194, 9.394], [4.502, 2.638, 5.807], [7.608, 0.792, 7.738], [0.862, 3.185, 7.735], [8.03, 2.126, 8.61], [5.07, 7.861, 12.905], [0.454, 10.082, 16.078], [0.584, 4.675, 10.236], [9.959, 5.845, 7.776], [2.048, 3.235, 6.635], [8.297, 6.926, 12.242], [10.395, 0.1, 8.171], [7.18, 7.019, 9.581], [1.39, 3.783, 9.162], [3.802, 5.15, 6.002], [4.402, 9.911, 9.93], [4.736, 9.752, 15.782], [8.996, 0.065, 7.309], [9.566, 6.122, 14.741], [5.997, 3.797, 11.873], [0.916, 9.347, 7.91], [9.848, 2.449, 11.944], [5.684, 2.356, 9.517], [5.913, 7.669, 14.262], [6.688, 1.162, 6.422], [1.789, 5.149, 11.206], [2.917, 7.122, 7.518], [2.914, 4.958, 14.873], [6.812, 3.433, 17.266], [9.042, 8.469, 15.292], [6.9, 5.568, 18.712], [7.153, 0.212, 24.486], [2.821, 5.931, 16.688], [6.917, 9.0, 17.331], [9.083, 5.988, 22.846], [1.76, 3.627, 19.926], [1.202, 4.744, 17.088], [10.347, 3.948, 22.104], [7.894, 4.154, 15.101], [8.725, 9.976, 16.833], [9.939, 3.977, 14.912], [5.218, 0.784, 17.819], [3.157, 1.334, 18.662], [5.706, 6.675, 19.911], [0.613, 2.285, 21.109], [5.681, 5.788, 23.355], [9.56, 7.515, 20.71], [6.009, 2.294, 21.559], [2.721, 9.924, 17.952], [3.994, 9.38, 23.314], [6.25, 9.833, 19.2], [10.718, 5.844, 21.554], [8.02, 7.566, 22.14], [10.56, 5.503, 19.527], [2.296, 6.992, 18.443], [9.316, 3.955, 17.376], [7.065, 4.79, 24.329], [2.91, 3.227, 12.943], [0.785, 7.489, 22.61], [5.913, 9.831, 23.295], [3.114, 8.602, 19.374], [6.894, 8.335, 20.424], [7.827, 2.655, 22.396], [6.618, 6.054, 21.595], [1.136, 7.028, 12.938], [4.287, 10.261, 20.211], [2.405, 2.451, 22.23], [4.008, 7.586, 20.984], [3.157, 0.523, 22.058], [6.479, 7.859, 23.466], [3.669, 3.035, 17.536], [10.72, 7.37, 18.637], [4.443, 5.095, 19.895], [6.798, 0.244, 21.678], [5.039, 4.075, 22.332], [6.746, 2.828, 19.734], [3.927, 6.52, 23.858], [3.294, 4.046, 21.257], [5.062, 1.992, 15.328], [5.515, 7.818, 16.394], [8.962, 9.246, 22.757], [10.306, 0.78, 22.201], [9.768, 2.678, 19.627], [9.318, 2.375, 24.435], [4.989, 8.125, 18.531], [2.254, 5.614, 21.823], [4.874, 1.266, 22.882], [8.229, 2.362, 18.394], [9.331, 1.445, 16.798], [8.595, 0.904, 23.316], [6.951, 6.377, 16.056], [10.626, 9.201, 21.606], [8.719, 4.031, 23.531], [9.697, 8.988, 18.18], [1.928, 0.855, 20.33], [4.296, 2.463, 20.127], [2.877, 7.647, 22.613], [1.872, 9.578, 22.362], [5.206, 3.839, 18.469], [2.448, 9.464, 15.869], [0.713, 1.341, 16.434], [7.336, 5.996, 14.006], [3.174, 2.866, 15.141], [0.512, 3.929, 18.502], [1.268, 2.029, 18.021], [9.816, 7.95, 13.241], [6.966, 2.39, 14.356], [2.148, 5.119, 13.012], [9.189, 6.534, 17.326], [7.864, 0.414, 18.693], [5.943, 2.357, 12.612], [0.902, 2.697, 15.231], [5.888, 7.39, 11.618], [2.616, 0.982, 15.92], [3.505, 7.673, 16.009], [7.742, 5.128, 17.138], [4.665, 5.603, 17.268], [10.115, 9.667, 12.304], [1.21, 8.588, 20.0], [3.619, 7.079, 12.984], [9.209, 2.738, 13.444], [0.575, 4.574, 13.429]]}, "run_times": ["melt and quench of 2 cells with the learned potential PET-MAD, 64 runs (166 atoms): 2,006 to 6,057 s each on 4 vCPUs (AMD EPYC, Intel Xeon).", "r²SCAN relaxation, 127 runs (166 atoms): 87 to 971 s each on 16 vCPUs (AMD EPYC, Intel Xeon).", "HSE06 single point, 4 runs (166 atoms): 554 to 1,938 s each on 16 vCPUs (AMD EPYC, Intel Xeon)."]}